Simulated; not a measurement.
{"step": "SiH3I* → SiH3* + I*", "face": "C54-TiSi₂(111)", "about": "Part of a network of reactions for the thermal atomic layer deposition of TiSi2 on itself. The slab was cut from the crystal at rev-vdW-DF2's lattice (a = 4.805, b = 8.267, c = 8.541 Å), and is 6.9 Å thick, with its lowest 42% of atoms held and Si outermost. In rev-vdW-DF2 it had the lowest surface energy of 26 endings of 9 low-index faces that aren't polar, each in its smallest cell, at chemical potentials midway between those of the film's equilibria with its two neighbouring solids. In rev-vdW-DF2's tests of this slab with Cl, CO and an adatom, a finer k-mesh than the energies' moved an energy of adsorption by up to 0.01 eV (1.1%), a wider cell (where the site was the same) by 0.006 eV (0.5%), and more held layers by 0.04 eV (3.5%), where the percentages are of those energies' mean size. The film is taken to be this form of the crystal, though it may grow in another, or be amorphous.", "method": "Plane-wave PAW DFT in our DFT code. rev-vdW-DF2 made the structures and vibrations, from starts that learned potentials proposed, and r²SCAN+rVV10, optB88-vdW and RPBE are single points on those structures. optB88-vdW is close kin to rev-vdW-DF2, so their agreement shows little, and RPBE has no dispersion, so it binds large fragments too weakly. A star marks what is adsorbed. Each fragment is alone in its cell on a clean face, where a film that grows is crowded and rough. Energies are electronic, with no zero-point energy unless they say so. The slab is Ti24Si48, with its lowest 30 atoms held, in a cell of 1.36 nm² by 25 Å, with a dipole correction. Its k-mesh is 2×2 shifted for structures and 3×3 for energies, which are extrapolated from a Gaussian smearing of 0.2 eV. Each energy had a search for lower electronic states. rev-vdW-DF2's also tested for a magnet, and the other methods have spin only where it found one. Wavenumbers are with the slab held still, so by the reduced mass the stretch of a bond to one of its atoms is too low, by up to about half where that atom is much the lighter. Reactants and products are each at their lowest found, and apart, from runs that aren't among those timed here. For a metal complex that any cycle doses, a whole silane, H2, O2, O3 and N2O, that is only among the forms in which it lands from the gas. Free molecules and solids were relaxed in rev-vdW-DF2 too, in cells and meshes of their own, and each method has one cutoff for them and the slab. Atoms count as bonded within 1.22 times the sum of their covalent radii plus 0.1 Å, and hollows of different stacking aren't told apart.", "search": "The learned potential PET-MAD began 18 scans and 40 guesses with the bonds half made, and refined the lowest, which it also tried at 24 other places. Another learned potential climbed from 32 copies of the lowest tops. DFT tried 3 of the lowest paths, and a lower one may exist. Moves between sites and conformers are taken to be faster than the step. One calculator jumped between all these structures, which is the likely cause of any warning on its trajectory's energy.", "known_errors": ["Against 15 barriers of small molecules on Ru, Rh, Ir and NiAl, derived from measurements (three are those of functionals that match molecular beams, one of them RPBE), the mean absolute error was 0.41 eV (46% of the mean size) in rev-vdW-DF2, 0.50 (55%) in r²SCAN+rVV10, 0.35 (39%) in optB88-vdW and 0.16 (18%) in RPBE. On average rev-vdW-DF2 put the 7 from the gas 0.56 eV (77%) too low, the 5 splittings on the surface 0.29 eV (31%) too low and the 3 recombinations 0.28 eV (22%) too high. In rev-vdW-DF2, 29 differences between them of over 0.2 eV (0.87 on average) were 58% off, and 86% had the right sign. So rev-vdW-DF2 missed our pass mark (0.2 eV and 25%, with differences under 50% off and 85% right in sign). RPBE met it. Trends between faces are barely tested. No measured case had a halogen, a precursor or a large ligand, or was on Mo or a silicide.", "A random 162 steps were searched again on PET-MAD alone, about three times as hard and from another seed. In rev-vdW-DF2 its top was over 0.1 eV lower (about 14% of a typical barrier) in 24, and that much higher in 11. Only 10 of the lower ones were converged saddles that lead to the products, and those were at most 0.5 eV lower.", "As a test of the program alone, VASP made r²SCAN+rVV10 single points on the same structures for 1099 steps of smaller fragments without spin. Its barriers differed from our DFT code's by a mean 0.004 eV (0.6% of their mean size), and by at most 0.03."], "outcome": "The top is a saddle that was converged on DFT's forces, with a negative curvature along its mode. DFT relaxations from its two sides gave the structures before and after it. Those could stop at 0.05 eV/Å, so either may be a shelf and no true minimum.", "top_above_the_reactants_eV": {"r²SCAN+rVV10": 0.32, "optB88-vdW": 0.33, "RPBE": 0.42}, "top_above_the_free_molecule_eV": {"r²SCAN+rVV10": -0.04, "optB88-vdW": -0.11, "RPBE": 0.58, "signs": "differ, but only by RPBE's"}, "reaction_energy_eV": {"rev-vdW-DF2": -0.71, "r²SCAN+rVV10": -0.74, "optB88-vdW": -0.59, "RPBE": -0.45, "range": "0.29 eV, 47% of their mean size (0.15 eV without RPBE)", "signs": "agree"}, "rates": {"about": "By transition-state theory, at kT/h over the highest in free energy of the top and the two sides, with no tunnelling, diffusion or count of equivalent paths. Where two fragments meet, a constant is per site, and is to be multiplied by both coverages. The adsorbate's atoms vibrate harmonically on a rigid slab, with imaginary modes and those under 50 cm⁻¹ raised to that, which understates the entropy of what is loosely bound.", "°C": [200, 300, 400], "forward": {"rev-vdW-DF2_zero_point_change_to_the_top_eV": -0.03, "rev-vdW-DF2_prefactor_over_the_top_at_300_°C_per_s": "1.2e+12", "log10_rate_constant_per_s": {"rev-vdW-DF2": [9.7, 10.1, 10.4], "r²SCAN+rVV10": [9.0, 9.5, 9.9], "optB88-vdW": [8.8, 9.4, 9.8], "RPBE": [7.9, 8.6, 9.2], "range": [1.8, 1.5, 1.2], "range_without_RPBE": [0.9, 0.7, 0.6]}}, "backward": {"rev-vdW-DF2_zero_point_change_to_the_top_eV": -0.01, "rev-vdW-DF2_prefactor_over_the_top_at_300_°C_per_s": "1.2e+13", "log10_rate_constant_per_s": {"rev-vdW-DF2": [2.9, 4.7, 6.0], "r²SCAN+rVV10": [1.9, 3.9, 5.3], "optB88-vdW": [3.3, 5.0, 6.2], "RPBE": [3.8, 5.5, 6.6], "range": [1.9, 1.6, 1.3], "range_without_RPBE": [1.4, 1.1, 0.9]}}, "from_the_gas": {"about": "Of an ideal gas that is trapped at every collision, and then either leaves or takes this step, on 15 sites a nm².", "collisions_per_site_and_s_at_10_Pa": [6400.0, 5800.0, 5400.0], "log10_chance_per_collision": {"rev-vdW-DF2": [-2.3, -2.4, -2.4], "r²SCAN+rVV10": [-3.1, -3.0, -3.0], "optB88-vdW": [-2.4, -2.4, -2.4], "RPBE": [-9.7, -8.5, -7.6], "range": [7.4, 6.1, 5.2], "range_without_RPBE": [0.8, 0.6, 0.6]}}}, "in_rev-vdW-DF2": {"apart": {"SiH3I*": "no bond to the slab", "I*": "I to 1 Si and 1 Ti", "SiH3*": "Si to 1 Si and 1 Ti; H to 1 Ti"}, "along_the_path": {"before": {"eV_against_the_top_on_the_structures_mesh": -0.3, "parting_Si1–I5_Å": 2.51, "bonded": "I to 1 Ti"}, "top": {"eV_against_the_top_on_the_structures_mesh": 0.0, "parting_Si1–I5_Å": 2.79, "bonded": "Si to 1 Si; I to 1 Ti"}, "after": {"eV_against_the_top_on_the_structures_mesh": -1.0, "parting_Si1–I5_Å": 4.54, "bonded": "Si to 1 Si and 1 Ti; H to 1 Ti; I to 1 Si and 1 Ti"}}, "at_the_top": {"bonds_to_the_slab_Å": {"Si1–Si(s)": [2.76], "I5–Ti(s)": [2.91]}, "own_bonds_Å": {"Si1–H2": 1.49, "Si1–H3": 1.5, "Si1–H4": 1.5, "Si1–I5": 2.79}, "bader_charge_e": -0.16, "bader_charges_e": {"Si1": 2.09, "H2": -0.64, "H3": -0.64, "H4": -0.63, "I5": -0.34}, "work_function_eV": {"clean": 4.68, "with_it": 4.64}, "d_band_centre_of_the_bonded_atoms_when_clean_eV": 1.13, "wavenumbers_cm-1": "133i 29 39 54 93 164 180 441 490 797 885 957 2109 2112 2146", "structure_Å": "Si1 0.00 0.00 2.76; H2 1.47 -0.05 2.52; H3 -0.22 -0.52 4.14; H4 -0.56 1.39 2.77; I5 -1.49 -2.24 2.02; Si(s) -0.37 0.06 0.02; Ti(s) -1.61 -2.11 -0.89"}}, "notes": ["SiH3I* is taken as it lands from the gas, with no full bond from its Si to the slab. A form with one may be much lower, and may be the one in which it lands on another face.", "In RPBE the reactant lies above the free molecule at this structure, so that method's rates here mean little."], "doubts": ["Some of these results are doubtful; see the notes after them."], "notes_on_the_results": {"doubts": ["SiH3I* has a pose 0.11 eV lower in rev-vdW-DF2 that counts as broken, though its Si–H distance is only 2.04 Å, so its energy depends on where a bond is taken to end.", "On PET-MAD the molecule broke as it landed in 12 of 40 tries, so it probably also has a faster way to split than this one."]}, "run_times": ["a search for a fragment's poses with the learned potential PET-MAD (77 atoms): 304 s on 16 vCPUs (AMD EPYC).", "a search for a step's saddles with the learned potential PET-MAD (77 atoms): 1,019 s on 16 vCPUs (AMD EPYC).", "rev-vdW-DF2 search for a saddle and its ends in our DFT code, with the learned potential PET-MAD choosing the steps, 3 runs (77 atoms): 405 to 1,311 s each on 16 vCPUs (AMD EPYC).", "rev-vdW-DF2 relaxation of a slab in our DFT code (72 atoms): 25 s on 16 vCPUs (AMD EPYC).", "rev-vdW-DF2 single point on a slab in our DFT code, with a search for lower electronic states, 3 runs (72 to 77 atoms): 14 to 323 s each on 16 vCPUs (AMD EPYC).", "r²SCAN+rVV10 single point on a slab in our DFT code, with a search for lower electronic states, 2 runs (72 to 77 atoms): 85 to 149 s each on 16 vCPUs (AMD EPYC).", "optB88-vdW single point on a slab in our DFT code, with a search for lower electronic states, 2 runs (72 to 77 atoms): 27 to 66 s each on 16 vCPUs (AMD EPYC).", "RPBE single point on a slab in our DFT code, with a search for lower electronic states, 2 runs (72 to 77 atoms): 19 to 47 s each on 16 vCPUs (AMD EPYC).", "searches for saddles and their ends with a learned potential, and not DFT (77 atoms): 19 s on one shared H100.", "rev-vdW-DF2 relaxation of a held top in our DFT code, with the learned potential PET-MAD choosing the steps (77 atoms): 104 s on 16 vCPUs (AMD EPYC).", "rev-vdW-DF2 force constants of an adsorbate by finite differences in our DFT code (77 atoms): 423 s on 16 vCPUs (AMD EPYC)."]}